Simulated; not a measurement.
{"formula": "LaFe4Sb12", "space_group": "Im-3", "property": "sound speeds, the Debye temperature, and rough estimates of the thermal conductivity", "method": {"name": "Christoffel's equation for sound, starting from the crystal as relaxed in vdW-DF3-opt2", "program": "VASP 6.6.1", "run_in": "vdW-DF3-opt2", "by_quantity": ["Debye temperature, longitudinal speed of sound, transverse speed of sound: vdW-DF3-opt2, from the elastic constants"], "in_general": "The elastic constants, from strained cells in the ground state's own method, give the speeds and the Debye temperature. Cahill's model gives the conductivity of a glass, and Slack's formula a rough one for the crystal, with no scattering calculated and the anharmonicity guessed from Poisson's ratio. In our test on 51 measured crystals, with r²SCAN's elastic constants, Slack's was typically off by a factor of 2.6, either way. The ground state's own program gives the stresses. Our own scripts fit the elastic constants to them, and apply the published formulas."}, "structure": {"cell": {"a": 9.137}, "sites": [["La", "2a", 0, 0, 0], ["Fe", "8c", 0.25, 0.25, 0.25], ["Sb", "24g", 0, 0.1628, 0.3352]], "relaxed_in": "vdW-DF3-opt2", "starting_structure": "a calculated one from the Materials Project"}, "values": {"longitudinal_sound_speed_of_a_polycrystal_in_km/s": 4.62, "shear_sound_speed_of_a_polycrystal_in_km/s": 2.72, "Debye_mean_of_the_sound_speeds_in_km/s": 2.99, "highest_sound_speed_in_any_direction_in_km/s": 5.01, "lowest_sound_speed_in_any_direction_in_km/s": 2.44, "acoustic_impedance_of_a_polycrystal_in_MRayl": 36.7, "Debye_temperature_from_the_elastic_constants_in_K": 316, "least_lattice_thermal_conductivity_at_300_K_by_Cahill's_model_in_W/(m_K)": 0.66, "lattice_thermal_conductivity_at_300_K_by_Slack's_formula_in_W/(m_K)": null}, "notes_on_the_results": {"notes": ["Sound, from the elastic constants by VASP's vdW-DF3-opt2: in a polycrystal 4.62 km/s lengthwise and 2.72 in shear, from a bulk modulus of 91.3 GPa, a shear modulus of 58.7 GPa and a density of 7.94 g/cm³. Its acoustic impedance is 36.7 MRayl.", "The three waves' speeds in km/s are 5.01, 2.44 and 2.44 along a. Over all directions they range from 2.44 to 5.01.", "Debye temperature: 316 K, from a mean speed of 2.99 km/s, which is over the single crystal's directions and weights the slowest waves most.", "Cahill's model gives 0.66 W/(m K) at 300 K for the conductivity that its lattice would have as a glass, which is roughly the least that it could have.", "In vdW-DF3-opt2 it is a metal, whose electrons carry and scatter heat, so Slack's estimate is left out."]}, "run_times": {"this_calculation": ["The learned potential PET-OMat, finite-difference Hessian to precondition DFT's relaxation, 3 runs (17 atoms): 11 to 12 s each on 4 vCPUs (AMD EPYC), summing to 35 s.", "VASP, vdW-DF3-opt2 relaxation in a fixed cell for the elastic constants, 3 runs (17 atoms, 8×8×8 k-mesh, spin-polarised): from 25 min (2 steps) to 7.0 h (14 steps) on 32 vCPUs (AMD EPYC), summing to 12 h.", "Together these used 379 vCPU-hours."]}}